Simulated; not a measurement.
{"formula": "Rb3CrF7", "space_group": "P4/mbm", "property": "magnetocrystalline anisotropy and orbital moments", "method": {"name": "r²SCAN with spin–orbit coupling, in the projected form, by second variation, without the spins' canting", "program": "dft", "known_error": "Our tests hardly cover such a crystal, and so don't give its error. r²SCAN has no unique form for spins that can tilt. On 60 random magnets with small cells, in the DFT code but with older PAW data and coarser k-meshes, the spin–orbit part in its multicollinear form, which we trust less, differed from the projected form's by a median of 21%, and had the other sign for 6."}, "notes": ["These values belong to the calculated collinear order, which may well not be the real one, and another order would have others.", "In the calculated order, spins are opposed in all of the Cr–Cr pairs at 5.70 Å and in none at 5.83 Å. The real crystal's pattern can be another.", "The anisotropy is for 0 K, and includes the dipolar energy. We haven't tested the orbital moments against measurements.", "An element's sites are numbered as they come in the structure.", "The remaining notes are on the crystal's structure and ground state.", "In our tests on five chlorides and bromides, the gap in r²SCAN with a U was up to 1.5 eV too narrow. We have tested no fluoride, whose gap may be several eV too narrow.", "r²SCAN+U can choose the wrong magnetic order, or give one to a crystal that really has none."], "caution": "Some of these results are doubtful; see the notes after them.", "values": {"anisotropy_constant_MJ_per_m3": 0.18, "anisotropy_energy_meV_per_magnetic_atom": 0.21, "easy_axis": "c", "direction_is_clear_of_the_known_error": null, "orbital_moments_μB": {"spins along c": {"Cr": -0.044}, "spins along a": {"Cr": -0.023}}}, "structure": {"cell": {"a": 8.054, "c": 5.835}, "sites": [["Rb", "2a", 0, 0, 0], ["Rb", "4h", 0.1909, 0.6909, 0.5], ["Cr", "2d", 0, 0.5, 0], ["F", "2b", 0, 0, 0.5], ["F", "4g", 0.1632, 0.6632, 0], ["F", "8k", 0.3891, 0.8891, 0.2222]], "relaxed_in": "r²SCAN+U (U = 1 eV on Cr)", "starting_structure": "a measured one from the Crystallography Open Database"}, "ground_state": {"method": "r²SCAN+U", "program": "dft", "energy_above_hull_meV_per_atom": 2, "magnetic_order": "antiferromagnetic", "kind_of_order_is_decided_in_this_method": false}, "notes_on_the_results": {"notes": ["These values may be far off, even in sign, since it is an insulator whose Cr has 2 of one spin's d orbitals, and none of the other's, over 80% full.", "Spin–orbit coupling is added to the collinear state by second variation. In r²SCAN the spin moments within atomic spheres are Cr ±1.60, F2 ±0.05 μB. This calculation leaves out the U, so its moments and gap differ from the ground state's. Without spin–orbit coupling, and on a rough k-mesh, the gap is about 0.9 eV.", "The easy axis comes out as c. Spins at right angles to it, along a, cost 0.213 meV per magnetic atom more, so K = 0.180 MJ/m³. In our tests on insulators semilocal functionals have missed by as much as this K, so which direction is easiest is in some doubt.", "In meV per magnetic atom, the energy along a less that along c is made of +0.211 from spin–orbit coupling in second variation and +0.002 from the dipolar fields between the atoms (without a sample's shape). Half the change in each element's spin–orbit energy is Rb −0.004, Cr +0.193, F +0.020. That splits what two elements cause together equally between them, and would add up to the first part if second order were exact.", "Orbital moments are means over a site's atoms, projected on orthogonalised (Löwdin) atomic orbitals, in second variation, and positive where parallel to the atom's spin.", "The dipolar part is summed over the spin density of the run without spin–orbit coupling. It leaves out each atom's field on itself, taking an atom to be all the points that lie nearest to it. With touching spheres as the atoms, it would be +0.001 meV per magnetic atom, in place of +0.002.", "In its projected form, r²SCAN sees the spin density only along the direction that is being tested, so a tilt of the spins away from that direction has no exchange field. Symmetry lets the spins cant when they lie along some of these directions. The projected form leaves out the energy of that canting, which can exceed the whole anisotropy, and reverse its sign. Second variation in the multicollinear form, which includes canting but can also give an ion a false anisotropy, above all one of spin ½, would make the whole energy along a less that along c +0.051 meV per magnetic atom, in place of +0.213.", "The finest k-mesh has 432 points, with a smearing of 0.05 eV. The directions are compared by their free energies at that smearing. The PAW data and the cutoff, of 627 eV, are the defaults of the DFT code.", "The remaining notes are on the crystal's structure and ground state.", "The magnetic order is undecided, since the lowest states are too close to rank with confidence."]}, "run_times": {"this_property": ["r²SCAN single point, 2 runs (22 atoms, spin-polarised): 37 s (36 k-points) and 37 s (54 k-points) on 4 vCPUs (Intel Xeon).", "NumPy and SciPy, dipolar sum over the spin density: 27 s on 4 vCPUs (Intel Xeon).", "r²SCAN single point with force-theorem magnetic anisotropy, continued from the converged state, 2 runs (22 atoms, 54 k-points, 432-point k-mesh for the non-self-consistent bands, spin-polarised): 4.7 to 5.9 min each on 4 vCPUs (Intel Xeon).", "Together these used 49 vCPU-minutes."]}}